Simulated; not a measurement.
{"what": "The passage of one Sn atom through monolayer h-BN with a Stone–Wales defect.", "series": ["Metals through monolayer h-BN with a Stone–Wales defect (the metal changes)", "Sn through openings in monolayer h-BN (the opening changes)", "Sn through sheets with a Stone–Wales defect (the sheet changes)"], "method": "Plane-wave PAW DFT in our DFT code, with a smooth cutoff about 510 eV, Gaussian smearing of 0.01 eV, a dipole correction and a search for lower electronic states at each minimum and top. Structures, and every value that names no other method, are from r²SCAN+rVV10 on Γ alone, at its own lattice constant. The values of HSE06+rVV10, rev-vdW-DF2, RPBE are single points at those structures, and not their own minima or saddles. HSE06's rVV10 has our DFT code's own fitted damping. RPBE has no dispersion. The periodic cell is neutral, with one guest, and the sheet free-standing, with no substrate, metal film or field. Energies are static, with no zero-point or thermal terms, and with collinear spin and no spin–orbit coupling.", "search": "The learned potential PET-MAD-S 1.6 proposed the structures: it dropped the atom on up to ten spots of each face (or of one, where they're alike) and put it at 16 random places in the sheet, all within 2.5 Å of the defect's middle, and relaxed 13 ways through, of which 1 had its minima relaxed in DFT. The minima and tops given here were then relaxed in r²SCAN+rVV10, with every atom free and the cell fixed, the tops by a climbing elastic band. The atom was also dropped into the widest channel in r²SCAN+rVV10 itself. The path is the lowest over all those hops, which may be joined through copies by symmetry. Hops that looked far lower than the highest weren't climbed. No path was tried on which the atom stays behind in place of one of the sheet's, so a lower route may exist.", "lab_check": "The barriers are unchecked, as we found no measured one for a metal's passage through a known opening. Against related measurements, mostly on supported sheets or bulk crystals, r²SCAN+rVV10 missed two of our marks. Taking a top under the free atom's energy plus 0.3 eV as passable, it gave 4 of 5 reported outcomes (3 of them inferred with DFT's help), but not the only one that was blocked, Au at bilayer silica. For K on graphene it gave a binding 46% (0.46 eV) stronger, and a height just over 7% lower, than those on graphite, against marks of 25% and 7%. It met our marks on 6 bond lengths in graphene's holes (1.2% off on average; 4 are EXAFS fits of N-doped carbon powders) and on adatoms' sites and magnetism (5 of 6 right, but not Co's site).", "known_errors": "The search can miss a lower path or minimum. A second one, with other random starts and twice the effort, moved 5 of 58 random cases' barriers by over 0.1 eV: one down by 0.4 eV (53%), and four up by 8 to 14%. Another learned potential led DFT to a barrier over 0.1 eV lower in 2 of 27 (by 4 to 5%), and to such a deeper minimum in 1 of 28 (by 7% of its binding). Cells about twice as large moved 10 barriers by 0.05 eV on average (1.5% of their mean, but 45% of the smallest), and their binding energies by up to 7%, though the cases that depend most on the k-mesh weren't among them. In 4 cases VASP, on the same structures, differed by up to 0.02 eV in the barrier (at most 8%) and up to 0.13 eV in the binding energy (29% of that one).", "definitions": "A minimum counts if the guest has pulled none of the sheet's atoms from its place and lies within 3.3 Å of the defect's axis, or else only where no other was found. A landing is the lowest such one that an atom dropped from that side relaxed into, which can lie within the sheet, or at which the proposed paths stopped at over 0.5 Å from the middle on that side, if the way from there has the same top. A barrier is the path's top over that landing, so it leaves out the energy to get away again afterwards. The binding energy is the free atom's and the empty sheet's, less that of the deepest minimum that counts, which needn't lie on the path. A height is over the sheet's middle plane, as that lies about the atom. The solid metal is β-Sn.", "empty_sheet": {"cell": "B36N36", "unstrained_lattice_constant_A": 2.499, "faces_are_alike": false, "widest_straight_channel_radius_to_the_nuclei_A": 1.52, "buckling_A": 1.64, "cell_moment_muB": {"r²SCAN+rVV10": 0.0, "HSE06+rVV10": 0.0, "rev-vdW-DF2": 0.0, "RPBE": 0.0}, "highest_filled_and_lowest_empty_level_from_the_upper_vacuum_eV": {"r²SCAN+rVV10": [-5.66, -1.74], "HSE06+rVV10": [-6.22, -1.52]}, "about": "This is the lowest form that was found from starts near the plain cut. One whose atoms have hopped to other sites could be lower.", "largest_move_as_the_opening_relaxed_A": 0.89}, "free_atom_moment_muB": {"r²SCAN+rVV10": 2.0, "HSE06+rVV10": 2.0, "rev-vdW-DF2": 2.0, "RPBE": 2.0}, "outcome": "In the atom's deepest minimum the rotated bond has turned back, so the defect is gone, which gains the sheet alone 7.2 eV in r²SCAN+rVV10. The lowest path that was found goes by way of that healed sheet, so its top is no barrier for passing through the defect, and neither that nor a binding energy is given.", "landing_from_above": {"height_A": 2.08, "nearest_neighbours_A": {"N": [2.06, 2.09]}, "guest_hirshfeld_moment_muB": 0.0, "guest_bader_charge_e": 1.21, "sheet_bonds_opened": ["N–N from 1.45 to 2.65 Å"], "largest_move_of_a_sheet_atom_A": 1.47, "cell_moment_muB": {"r²SCAN+rVV10": 0.0, "HSE06+rVV10": 0.0, "rev-vdW-DF2": 0.0, "RPBE": 0.0}, "highest_filled_and_lowest_empty_level_from_the_upper_vacuum_eV": {"r²SCAN+rVV10": [-5.12, -2.55], "HSE06+rVV10": [-5.67, -2.38]}}, "landing_from_below": {"height_A": -2.72, "nearest_neighbours_A": {"N": [2.64]}, "guest_hirshfeld_moment_muB": 1.67, "guest_bader_charge_e": 0.03, "sheet_bonds_opened": ["B–B from 1.69 to 2.49 Å", "N–N from 1.45 to 2.51 Å"], "sheet_bonds_made": ["B–N from 2.47 to 1.46 Å", "B–N from 2.64 to 1.44 Å"], "largest_move_of_a_sheet_atom_A": 1.05, "cell_moment_muB": {"r²SCAN+rVV10": 2.0, "HSE06+rVV10": 2.0, "rev-vdW-DF2": 2.0, "RPBE": 2.0}, "highest_filled_and_lowest_empty_level_from_the_upper_vacuum_eV": {"r²SCAN+rVV10": [-3.83, -2.18], "HSE06+rVV10": [-4.09, -2.0]}}, "top_of_the_path": {"height_A": 0.53, "nearest_neighbours_A": {"N": [1.96, 1.97], "B": [2.42]}, "guest_hirshfeld_moment_muB": 0.06, "guest_bader_charge_e": 1.35, "sheet_bonds_opened": ["B–N from 1.46 to 3.89 Å", "N–N from 1.45 to 4.07 Å"], "largest_move_of_a_sheet_atom_A": 3.23, "cell_moment_muB": {"r²SCAN+rVV10": 0.0, "HSE06+rVV10": 0.0, "rev-vdW-DF2": 0.0, "RPBE": 0.0}, "highest_filled_and_lowest_empty_level_from_the_upper_vacuum_eV": {"r²SCAN+rVV10": [-4.94, -3.87], "HSE06+rVV10": [-5.32, -3.62]}, "energy_of_bending_the_sheet_alone_eV": 6.2}, "path": {"about": "From above to below, in r²SCAN+rVV10. Energies count from the landing from above, and the images' include the smearing's entropy.", "steps": [{"minimum_eV": 0.0, "height_A": 2.08, "nearest_neighbours_A": {"N": [2.06, 2.09]}}, {"hop": "not climbed, as it looked far lower than the highest"}, {"minimum_eV": 0.82, "height_A": 1.67, "nearest_neighbours_A": {"N": [2.08, 2.17]}}, {"hop": "climbed", "top_eV": 3.64, "images_height_A": [1.67, 1.59, 1.29, 0.53, -0.75, -1.48, -1.68, -1.82], "images_eV": [0.82, 0.95, 1.86, 3.65, 1.84, 0.97, 0.77, 0.69], "images_cell_moment_muB": [0, 0, 0, 0, 0, 0, 0, 0]}, {"minimum_eV": 0.69, "height_A": -1.82, "nearest_neighbours_A": {"N": [2.05, 2.07]}}, {"hop": "not climbed, as it looked far lower than the highest"}, {"minimum_eV": -4.85, "height_A": -2.72, "nearest_neighbours_A": {"N": [2.64]}}], "crosses_this_far_from_the_axis_A": 0.5}, "structures": {"about": "Cartesian positions in Å, from r²SCAN+rVV10, of the guest and of 24 of the sheet's atoms about its way.", "cell": [[14.996, 0.0, 0.0], [-7.498, 12.987, 0.0], [0.0, 0.0, 14.0]], "empty": ["B -0.38 -0.44 -0.41", "N 0.29 0.62 0.12", "B -1.72 2.45 0.18", "N -0.36 1.90 0.38", "N -1.79 3.93 0.28", "B 1.82 -3.98 -0.34", "B 0.43 -1.92 -0.59", "N 1.75 -2.51 -0.36", "B 1.76 0.66 0.34", "N 2.94 -0.26 0.14", "B 0.75 2.72 0.72", "N 1.98 1.99 0.79", "N 0.67 4.13 0.76", "B 2.96 -1.73 -0.09", "B 4.28 0.40 0.23", "B 3.22 2.64 0.67", "N -4.33 -0.40 -0.32", "N -3.21 -2.63 -0.62", "B -3.01 0.27 -0.32", "N -1.82 -0.55 -0.58", "N -2.97 1.72 -0.06", "B -0.67 -4.13 -0.63", "B -1.95 -1.98 -0.74", "N -0.71 -2.74 -0.86"], "landing_from_above": ["Sn -0.87 0.66 2.49", "B -0.15 -0.49 0.20", "N 0.65 -0.16 1.32", "B -1.86 2.64 0.47", "N -0.68 2.12 1.04", "N -1.88 4.03 0.08", "B 1.84 -3.95 -0.42", "B 0.52 -1.85 -0.50", "N 1.82 -2.49 -0.38", "B 1.88 0.43 0.80", "N 3.05 -0.34 0.34", "B 0.61 2.65 0.68", "N 1.88 1.89 0.72", "N 0.62 4.02 0.22", "B 3.04 -1.76 -0.03", "B 4.33 0.37 0.26", "B 3.12 2.56 0.39", "N -4.29 -0.36 0.06", "N -3.14 -2.56 -0.25", "B -2.99 0.33 0.18", "N -1.72 -0.48 0.14", "N -3.05 1.80 0.30", "B -0.66 -4.05 -0.54", "B -1.89 -1.89 -0.26", "N -0.69 -2.63 -0.60"], "landing_from_below": ["Sn -0.62 1.80 -2.82", "B -0.62 0.34 -0.08", "N 0.63 -0.36 -0.01", "B -1.89 2.53 -0.08", "N -0.62 1.80 -0.19", "N -1.88 3.97 -0.01", "B 1.87 -3.97 0.01", "B 0.63 -1.81 0.00", "N 1.87 -2.53 0.01", "B 1.88 0.36 -0.01", "N 3.12 -0.36 0.01", "B 0.64 2.53 -0.08", "N 1.88 1.80 -0.01", "N 0.63 3.97 -0.01", "B 3.12 -1.80 0.01", "B 4.37 0.36 0.01", "B 3.13 2.53 0.00", "N -4.37 -0.36 0.00", "N -3.12 -2.53 0.01", "B -3.13 0.36 -0.01", "N -1.88 -0.36 -0.01", "N -3.13 1.80 -0.01", "B -0.62 -3.97 0.01", "B -1.88 -1.81 0.00", "N -0.62 -2.53 0.00"], "top_of_the_path": ["Sn -0.48 0.24 1.27", "B 1.25 -1.11 2.30", "N 2.17 -0.18 2.44", "B -1.92 2.60 0.16", "N -0.66 2.06 0.55", "N -1.93 4.02 -0.10", "B 1.82 -3.96 0.05", "B 0.62 -2.15 1.12", "N 1.83 -2.54 0.35", "B 2.30 0.50 1.16", "N 3.11 -0.31 0.24", "B 0.64 2.66 0.47", "N 1.90 1.90 0.71", "N 0.61 4.04 0.06", "B 3.07 -1.77 0.17", "B 4.33 0.39 -0.06", "B 3.10 2.58 0.21", "N -4.46 -0.36 -0.17", "N -3.21 -2.57 -0.01", "B -3.23 0.35 0.11", "N -2.12 -0.48 0.47", "N -3.16 1.81 0.05", "B -0.70 -3.99 0.21", "B -2.01 -1.90 0.41", "N -0.73 -2.62 0.68"]}, "run_times": ["relaxation with r²SCAN+rVV10 in our DFT code (2 atoms): 4 s on 8 vCPUs (AMD EPYC).", "starting structures, relaxed by the learned potential PET-MAD-S 1.6 (72 atoms): 128 s on 4 vCPUs (AMD EPYC).", "r²SCAN+rVV10 relaxations in our DFT code, with searches for lower electronic states, 18 runs (72 to 73 atoms): 30 to 1,705 s each on 16 vCPUs (AMD EPYC, Intel Xeon).", "a search for resting places and paths, by the learned potential PET-MAD-S 1.6 (73 atoms): 3,861 s on 8 vCPUs (AMD EPYC).", "r²SCAN+rVV10 climbing elastic band in our DFT code, with a search for lower electronic states at its top, 3 runs (73 atoms): 475 to 1,356 s each on 16 vCPUs (AMD EPYC, Intel Xeon).", "single points in our DFT code, with searches for lower electronic states, by r²SCAN+rVV10, rev-vdW-DF2, RPBE, 5 runs (1 to 73 atoms): 46 to 323 s each on 16 vCPUs (AMD EPYC, Intel Xeon).", "HSE06+rVV10 single point in our DFT code, started from r²SCAN+rVV10's, with searches for lower electronic states, 3 runs (73 atoms): 24 to 30 s each on one H100.", "single points in our DFT code, with searches for lower electronic states, by r²SCAN+rVV10 (72 atoms): 89 s on 16 vCPUs (AMD EPYC).", "HSE06+rVV10 single point in our DFT code, started from r²SCAN+rVV10's, with searches for lower electronic states, 2 runs (1 to 72 atoms): 19 to 29 s each on one H200.", "r²SCAN+rVV10 relaxation of the solid metal in our DFT code (2 atoms): 38 s on 8 vCPUs (AMD EPYC)."]}